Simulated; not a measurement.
{"formula": "Sc2FeIrGa4", "space_group": "Amm2", "property": "Mössbauer parameters", "of": {"nucleus": "193Ir"}, "method": {"name": "r²SCAN", "program": "dft", "known_error": "These runs use the DFT code's usual PAW data, as the ground state did."}, "notes": ["The hyperfine field rests on the calculated magnetic order, leaves out its orbital and dipolar parts, which can be as large, and isn't given as a value. It has hardly been tested at this nucleus, and may be several times off.", "Spin–orbit coupling is left out, which can move the gradients at and beside Ir. In our tests it moved some heavy elements' by next to nothing, and Bi's in Bi₂Se₃ by over half.", "The gradients are those of the magnetic state, whose order, uneven filling of the orbitals or slight distortion can give a site a gradient or an asymmetry that the structure's symmetry forbids.", "The line was fitted to shifts from −2.26 to +0.26 mm/s, so one outside that range may be further off.", "The remaining notes are on the crystal's structure and ground state.", "r²SCAN puts the magnetic metals Cr, Fe and Co too low in energy beside many of their compounds, so one that has been made can seem unstable, most of all where that element is among its competing phases.", "r²SCAN can give a metal moments that are too large, or that the real one lacks, and can choose the wrong order."], "structure": {"cell": {"a": 6.449, "b": 4.126, "c": 9.852}, "sites": [["Sc", "2a", 0, 0, 0], ["Sc", "2b", 0.5, 0, 0.1636], ["Fe", "2a", 0, 0, 0.2898], ["Ir", "2b", 0.5, 0, 0.8783], ["Ga", "4c", 0.1957, 0, 0.7128], ["Ga", "4c", 0.2968, 0, 0.4536]], "relaxed_in": "r²SCAN", "starting_structure": "a calculated one from the Open Quantum Materials Database"}, "values": {"sites": {"Ir": {"isomer_shift_mm_per_s": 0.29, "quadrupole_splitting_mm_per_s": 2.32, "Vzz_1e21_V_per_m2": 15.0, "asymmetry": 0.03, "Vzz_axis": "along a", "contact_hyperfine_field_T": null}}}, "ground_state": {"method": "r²SCAN", "program": "dft", "energy_above_hull_meV_per_atom": 104, "magnetic_order": "antiferromagnetic"}, "notes_on_the_results": {"notes": ["The parameters are for atoms at rest. Velocities are for the γ ray of 73 keV. The splitting has the sign of eQVzz, for the ground level's tabulated quadrupole moment Q of +751 mb (Stone, IAEA, INDC(NDS)-0833, 2021).", "At Ir the calculation gives a contact hyperfine field of zero.", "By Löwdin's projections in the DFT code, Ir's d orbitals hold 8.13 electrons, and dxy + dx²−y² − (dxz + dyz)/2 − dz² is +0.07, with z along the axis of Vzz. These counts move charge from anions to cations, so they compare only between sites with like neighbours, and to about 0.03 electron. A positive imbalance makes Vzz more positive, but uneven p orbitals, which aren't counted, often outweigh it.", "The isomer shift is against Ir metal, from the density at the nucleus by a straight line that is fitted to the measured shifts of 7 sites. So few sites make the known error itself unsure, and five of them are complex ions, which we calculated in salts of our own choice."]}, "run_times": {"this_property": ["r²SCAN single point with electric field gradients (16 atoms, 768 k-points, spin-polarised): 2.5 min on 16 vCPUs (Intel Xeon).", "r²SCAN single point with electric field gradients on a coarser k-mesh as a check (16 atoms, 384 k-points, spin-polarised): 2.1 min on 16 vCPUs (Intel Xeon).", "r²SCAN single point (16 atoms, 384 k-points, spin-polarised): 2.4 min on 16 vCPUs (Intel Xeon).", "Together these used 1.9 vCPU-hours."]}}